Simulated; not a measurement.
{"formula": "Ag7MnF12", "space_group": "P-1", "property": "magnetic moments under pressure", "method": {"name": "r²SCAN+U (U = 1.7 eV on Mn), from cells of slightly less and more volume with the shape and atoms relaxed, at 0 K", "program": "dft", "known_error": "In our tests of r²SCAN on three strongly magnetic metals, the net moment's fall with pressure was within 12% of the measured one in two of them, but three times too small in YFe₂, and in 29 crystals whose d ln m/d ln V was 1 or more, another meta-GGA found no magnetic order in half, and typically differed by a factor of two in the rest."}, "notes": ["The remaining notes are on the crystal's structure and ground state.", "r²SCAN+U can choose the wrong magnetic order, or give one to a crystal that really has none."], "caution": "Some of these results are doubtful; see the notes after them.", "structure": {"cell": {"a": 5.823, "b": 7.128, "c": 8.359, "alpha": 111.8, "beta": 99.31, "gamma": 113.72}, "sites": [["Ag", "1a", 0, 0, 0], ["Ag", "2i", 0.2206, 0.5144, 0.3829], ["Ag", "2i", 0.373, 0.578, 0.8911], ["Ag", "2i", 0.546, 0.0366, 0.7711], ["Mn", "1b", 0, 0, 0.5], ["F", "2i", 0.2068, 0.8211, 0.8748], ["F", "2i", 0.0126, 0.2705, 0.5218], ["F", "2i", 0.1021, 0.1255, 0.7507], ["F", "2i", 0.3504, 1.1138, 0.5219], ["F", "2i", 0.5402, 0.681, 0.7043], ["F", "2i", 0.2754, 0.5492, 0.1205]], "relaxed_in": "r²SCAN+U (U = 1.7 eV on Mn)", "starting_structure": "a calculated one from the Alexandria database"}, "values": {"log_moment_slope_with_log_volume": null, "hydrostatic_bulk_modulus_GPa": null}, "ground_state": {"method": "r²SCAN+U", "program": "dft", "energy_above_hull_meV_per_atom": 25, "magnetic_order": "ferromagnetic"}, "notes_on_the_results": {"notes": ["Under pressure the cell has a strain that costs next to nothing, so no slope is given.", "Its elastic constants didn't settle whether the structure is mechanically stable, and these results are for it with its symmetry kept.", "The remaining notes are on the crystal's structure and ground state.", "The crystal's relaxation moved far from the starting structure.", "Another structure of this formula, one from Alexandria in space group P-1 too but with its atoms arranged differently, lies 6 meV per atom below the crystal.", "The ground state's Fermi level lies about 0.2 eV below a gap of about 0.6 eV, with 1 hole between them for every 20 atoms.", "The crystal comes out as a metal with its U, which suits insulators: a U favours moments, and an order of charges or orbitals that would open a gap can be missed."]}, "run_times": {"this_property": ["r²SCAN+U relaxation in a fixed cell, 7 runs (20 atoms, 336 k-points, spin-polarised): from 3.4 min (6 steps) to 5.3 min (7 steps) on 16 vCPUs (AMD EPYC), summing to 29 min."]}}